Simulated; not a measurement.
{"material": "amorphous Y₃₉Si₃₃Al₂₈ oxide", "family": "silicate glasses and oxynitrides", "design": {"base": "Al", "second": "Y", "second_percent": 39, "third": "Si", "third_percent": 33, "fourth": null, "fourth_percent": 0, "nitrogen": 0}, "nominal_atomic_percent": {"Al": 10.51, "O": 62.48, "Si": 12.38, "Y": 14.63}, "method": "One cell of this glass, which learned potentials quenched from the melt and DFT then relaxed. One cell's values scatter about the glass's. Springs kept the hot anions from pairing. So fast a quench leaves more disorder than a real glass has, and the composition may really crystallise or unmix. VASP then calculated the cells in r²SCAN+rVV10 at one k-point, without spin. A cell counts as relaxed if no force is over 0.15 eV/Å. A learned potential proposes how the ions follow a strain or a field, and directions in which it slides are pinned. That can leave one cell's modulus a fifth too high. The moduli are Voigt's averages, an upper bound. Neighbours are counted within 1.32 times the cation's usual distance to its three nearest anions, and their means are over the cations. The mean bond length averages each kind of bond's median. The formation energy is from the elements' crystals and molecules, whose runs had their own cutoff and k-meshes, with no correction. The electrons' responses are plain r²SCAN's. The spectrum is of independent electrons on a finer mesh, with the empty bands raised by HSE06's shift. Tauc's line is fitted where α is 30,000 to 200,000 per cm, and no gap is given where it ends well below the cells' lowest transitions. The index is at 633 nm, from ε∞ in a finite field, with that spectrum's dispersion.", "check_against_measurements": {"summary": "Against measurements on dense films and bulk glasses of oxides and oxynitrides, this method's mean error, and its root-mean-square error in a change, were: density 1% low and 5% (45 cases); Young's modulus 18% low and 21% (29 cases); index 1% high and 3% (34 cases); dielectric constant κ 3% low and 37% (76 cases); Tauc gap 13% low and 23% (31 cases, and 1 with no value). Over amorphous materials of all sorts, they were 1% high and 2% for 50 bond lengths, and 1% high and 13% for 53 coordination numbers. No formation energy or thermal conductivity was compared.", "properties": {"density": {"bar": "met", "least_change_taken_as_resolved": "12%"}, "Young's modulus": {"bar": "missed, with an error in a change of 21% (23% among films), against a bar of 11% and 64% for predicting no change", "least_change_taken_as_resolved": "26%"}, "refractive index": {"bar": "missed, with an error in a change of 4.1% among films, against a bar of 3.5% and 19% for predicting no change", "least_change_taken_as_resolved": "7%"}, "dielectric constant κ": {"bar": "missed, with an error in a change of 37% (45% among films), against a bar of 15% and 90% for predicting no change", "least_change_taken_as_resolved": "45%"}, "Tauc gap": {"bar": "missed, with an error in a change of 23%, against a bar of 9% and 39% for predicting no change", "least_change_taken_as_resolved": "26%"}, "mean bond length": {"bar": "missed, with an error in a change of 2.7% among films, against a bar of 2% and 22% for predicting no change", "least_change_taken_as_resolved": "4%"}, "mean coordination number": {"bar": "missed, with an error in a change of 13% (15% among films), against a bar of 10% and 69% for predicting no change", "least_change_taken_as_resolved": "17%"}}}, "atoms_in_the_cell": {"Al": 10, "O": 60, "Si": 12, "Y": 14}, "density_g_per_cm3": 3.924, "youngs_modulus_gpa": 122.184, "mean_coordination": 5.222, "mean_bond_length_angstrom": 2.023, "formation_energy_ev_per_atom": -3.394, "bulk_modulus_gpa": 100.819, "shear_modulus_gpa": 47.066, "failures": [], "structure_from_the_learned_potential": {"cubic_cell_side_angstrom": 10.615, "positions_angstrom": {"Al": [[5.331, 3.487, 9.176], [10.075, 2.111, 7.627], [7.442, 3.421, 3.9], [5.232, 5.277, 1.294], [7.818, 4.621, 7.848], [9.418, 8.414, 1.699], [1.511, 5.771, 6.383], [1.99, 10.318, 4.361], [7.329, 9.94, 3.673], [3.619, 0.441, 6.47]], "O": [[4.25, 6.857, 4.775], [10.245, 9.859, 1.184], [8.368, 5.47, 6.413], [7.768, 0.141, 8.158], [7.829, 3.261, 2.213], [1.144, 2.793, 7.678], [0.27, 9.967, 4.584], [6.407, 10.516, 2.266], [10.003, 3.568, 0.695], [0.783, 9.048, 8.086], [1.456, 2.259, 1.242], [2.785, 4.71, 5.18], [5.882, 4.026, 0.178], [6.481, 4.765, 4.515], [4.347, 4.606, 2.605], [1.114, 6.746, 4.83], [1.568, 4.138, 9.973], [3.19, 8.154, 2.866], [3.495, 9.57, 5.027], [6.093, 10.271, 10.128], [10.457, 0.687, 8.596], [4.601, 7.43, 8.716], [1.829, 10.495, 10.239], [4.501, 1.97, 6.127], [2.577, 7.324, 6.982], [2.67, 4.893, 7.688], [3.926, 8.935, 0.21], [0.409, 6.451, 7.726], [3.993, 1.466, 1.116], [9.273, 7.939, 5.154], [0.214, 1.86, 3.638], [3.015, 2.432, 3.442], [5.035, 10.395, 7.385], [0.239, 4.524, 5.886], [0.096, 7.691, 2.694], [9.8, 1.142, 6.063], [6.932, 7.777, 10.098], [7.446, 10.055, 5.49], [8.65, 8.114, 8.306], [8.628, 3.05, 7.866], [5.746, 8.631, 3.771], [8.737, 0.517, 3.471], [9.277, 7.204, 0.365], [2.137, 0.903, 5.581], [6.293, 2.1, 4.058], [2.602, 0.291, 7.968], [2.108, 7.506, 9.705], [6.002, 4.472, 7.881], [1.351, 4.892, 1.929], [6.638, 6.203, 1.817], [8.004, 8.512, 2.703], [8.819, 3.314, 4.909], [8.231, 5.59, 9.3], [6.053, 1.886, 8.996], [2.227, 0.112, 2.619], [7.966, 1.368, 0.152], [4.099, 6.388, 0.531], [6.272, 7.316, 6.528], [9.367, 5.744, 4.011], [3.637, 2.881, 9.039]], "Si": [[1.231, 10.51, 8.744], [0.979, 3.826, 0.823], [7.146, 0.761, 9.528], [9.354, 4.748, 5.373], [2.712, 1.621, 2.103], [3.736, 7.501, 10.05], [1.475, 7.541, 8.155], [4.197, 8.348, 4.168], [10.001, 0.749, 4.468], [2.23, 3.639, 8.587], [10.308, 7.152, 4.196], [8.368, 7.213, 9.603]], "Y": [[6.158, 1.87, 1.688], [6.565, 1.231, 6.453], [4.492, 6.15, 6.907], [8.237, 4.931, 0.88], [6.335, 8.746, 8.092], [7.128, 6.871, 4.613], [4.627, 3.537, 4.53], [2.673, 5.93, 3.251], [1.737, 9.035, 1.253], [9.382, 9.457, 6.764], [4.041, 0.486, 9.649], [9.74, 1.427, 1.522], [1.511, 2.865, 5.136], [6.03, 8.552, 1.333]]}}, "structure_relaxed_by_dft": {"cubic_cell_side_angstrom": 10.596, "positions_angstrom": {"Al": [[5.316, 3.478, 9.16], [10.045, 2.111, 7.614], [7.435, 3.398, 3.897], [5.22, 5.265, 1.292], [7.795, 4.615, 7.832], [9.404, 8.401, 1.69], [1.518, 5.761, 6.368], [1.983, 10.296, 4.351], [7.313, 9.93, 3.663], [3.605, 0.435, 6.461]], "O": [[4.255, 6.841, 4.756], [10.225, 9.85, 1.175], [8.349, 5.46, 6.397], [7.76, 0.142, 8.132], [7.821, 3.253, 2.211], [1.132, 2.795, 7.679], [0.26, 9.949, 4.576], [6.39, 10.5, 2.254], [9.979, 3.564, 0.673], [0.765, 9.038, 8.085], [1.454, 2.267, 1.234], [2.787, 4.711, 5.174], [5.87, 4.022, 0.174], [6.475, 4.739, 4.516], [4.342, 4.574, 2.595], [1.122, 6.732, 4.818], [1.583, 4.161, 9.963], [3.188, 8.15, 2.856], [3.497, 9.559, 5.021], [6.097, 10.241, 10.106], [10.429, 0.703, 8.6], [4.597, 7.389, 8.706], [1.831, 10.486, 10.233], [4.491, 1.966, 6.129], [2.569, 7.326, 6.968], [2.673, 4.888, 7.671], [3.93, 8.919, 0.2], [0.404, 6.43, 7.71], [3.989, 1.458, 1.108], [9.255, 7.911, 5.141], [0.222, 1.864, 3.625], [3.008, 2.428, 3.439], [5.02, 10.377, 7.382], [0.243, 4.519, 5.881], [0.1, 7.681, 2.684], [9.789, 1.146, 6.057], [6.917, 7.74, 10.079], [7.44, 10.048, 5.474], [8.634, 8.095, 8.286], [8.582, 3.033, 7.831], [5.744, 8.629, 3.766], [8.717, 0.528, 3.46], [9.274, 7.19, 0.362], [2.124, 0.898, 5.572], [6.287, 2.079, 4.059], [2.585, 0.285, 7.951], [2.096, 7.493, 9.692], [5.985, 4.465, 7.864], [1.327, 4.889, 1.943], [6.616, 6.197, 1.84], [7.995, 8.499, 2.697], [8.811, 3.294, 4.902], [8.222, 5.566, 9.286], [6.038, 1.88, 8.995], [2.221, 0.112, 2.612], [7.962, 1.367, 0.154], [4.068, 6.372, 0.554], [6.263, 7.308, 6.509], [9.357, 5.721, 3.989], [3.627, 2.87, 9.024]], "Si": [[1.218, 10.5, 8.741], [0.973, 3.83, 0.818], [7.145, 0.758, 9.509], [9.339, 4.734, 5.364], [2.707, 1.619, 2.094], [3.725, 7.48, 10.035], [1.46, 7.533, 8.141], [4.196, 8.338, 4.16], [9.98, 0.76, 4.459], [2.226, 3.64, 8.574], [10.297, 7.135, 4.18], [8.36, 7.19, 9.582]], "Y": [[6.145, 1.868, 1.682], [6.558, 1.242, 6.445], [4.488, 6.137, 6.885], [8.229, 4.93, 0.893], [6.32, 8.73, 8.081], [7.111, 6.852, 4.588], [4.619, 3.521, 4.529], [2.683, 5.915, 3.233], [1.736, 9.018, 1.248], [9.357, 9.435, 6.74], [4.042, 0.483, 9.622], [9.727, 1.429, 1.515], [1.514, 2.862, 5.132], [6.016, 8.537, 1.328]]}}, "run_times": ["melt and quench on the learned potential PET-MAD-S 1.6 (with VASP's single points, to correct its pressure), 6 runs (96 to 101 atoms): 2,852 to 7,484 s each on 4 vCPUs (AMD EPYC, Intel Xeon).", "r²SCAN+rVV10 relaxation in VASP, 6 runs (96 to 101 atoms): 209 to 759 s each on 16 vCPUs (AMD EPYC, Intel Xeon).", "r²SCAN response to a field in VASP, 4 runs (96 to 101 atoms): 828 to 1,601 s each on 16 vCPUs (AMD EPYC, Intel Xeon).", "r²SCAN+rVV10 force constants in VASP, 4 runs (96 to 101 atoms): 436 to 620 s each on 16 vCPUs (AMD EPYC, Intel Xeon).", "r²SCAN+rVV10 elastic constants in VASP, 6 runs (96 to 101 atoms): 664 to 1,549 s each on 16 vCPUs (AMD EPYC, Intel Xeon).", "HSE06 levels in VASP, 4 runs (96 to 101 atoms): 127 to 545 s each on 16 vCPUs (AMD EPYC, Intel Xeon).", "r²SCAN optical spectrum in VASP, 4 runs (96 to 101 atoms): 595 to 770 s each on 16 vCPUs (AMD EPYC, Intel Xeon)."]}